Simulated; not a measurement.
{"formula": "Ba2CoRuO6", "space_group": "I4/mmm", "property": "magnetic ordering temperature, exchange couplings and magnons", "method": {"name": "r²SCAN linear response, with a classical Monte Carlo", "program": "The DFT code and UppASD 6.0.2", "known_error": "For each of ten metals of 3d elements in our tests, it gave too high an ordering temperature, by a factor of up to two, and for SrFeO₃ by four."}, "notes": ["These values belong to the calculated collinear order, which may well not be the real one, and another order would have others.", "The spins are turned slightly, with all the electrons free to relax, and the energy is mapped on E = −Σ J e·e over pairs of unit vectors, so a positive J favours parallel spins.", "The response is on a k-mesh of 108 points, with 212 empty bands and a smearing of 0.05 eV.", "The response leaves out the U with which the crystal was relaxed.", "The model leaves out anisotropy, which can hold a collinear order against a small gain.", "The Curie–Weiss temperature is much rougher than an ordering temperature, and can have the wrong sign where couplings compete.", "A coupling's neighbours are the number of such pairs that an atom of its first site has, on average.", "An element's sites are numbered as they come in the structure.", "The remaining notes are on the crystal's structure and ground state.", "r²SCAN+U can choose the wrong magnetic order, or give one to a crystal that really has none.", "With a U, an order of the d orbitals can distort a crystal far more than it really does."], "caution": "Some of these results are doubtful; see the notes after them.", "values": {"neel_temperature_K": null, "mean_field_temperature_K": null, "curie_weiss_temperature_K": -138, "model_keeps_the_order": false, "magnon_bandwidth_meV": null, "mean_spins_with_what_they_induce_μB": {"Co": 3.61, "Ru": 2.53}, "chief_couplings": [{"pair": "Co–Ru", "distance_Å": 3.92, "neighbours": 2, "spins": "opposed", "J_meV": -4.6}, {"pair": "Co–Ru", "distance_Å": 4.07, "neighbours": 4, "spins": "parallel", "J_meV": 11.3}, {"pair": "Co–Co", "distance_Å": 5.65, "neighbours": 8, "spins": "opposed", "J_meV": -2.7}, {"pair": "Co–Co", "distance_Å": 7.84, "neighbours": 2, "spins": "parallel", "J_meV": -13.7}, {"pair": "Co–Co", "distance_Å": 8.14, "neighbours": 4, "spins": "parallel", "J_meV": -8.3}, {"pair": "Ru–Ru", "distance_Å": 5.65, "neighbours": 8, "spins": "opposed", "J_meV": -6.6}, {"pair": "Ru–Ru", "distance_Å": 7.84, "neighbours": 2, "spins": "parallel", "J_meV": 8.3}]}, "structure": {"cell": {"a": 5.756, "c": 7.836}, "sites": [["Ba", "4d", 0, 0.5, 0.25], ["Co", "2a", 0, 0, 0], ["Ru", "2b", 0, 0, 0.5], ["O", "4e", 0, 0, 0.2523], ["O", "8h", 0.2619, 0.2619, 0]], "relaxed_in": "r²SCAN+U (U = 2.3 eV on Co)", "starting_structure": "a calculated one from the Alexandria database"}, "ground_state": {"method": "r²SCAN+U", "program": "dft", "energy_above_hull_meV_per_atom": 38, "magnetic_order": "antiferromagnetic"}, "notes_on_the_results": {"notes": ["In this calculation it is an insulator, with a gap of 0.13 eV. That is judged on a k-mesh, between whose points so narrow a gap may close. The moments on O2 (0.23 μB) and O1 (0.15 μB) count as induced, and not as spins.", "All of one atom's couplings add up to: Co +10.4, Ru +119 meV. In such a sum each counts as positive where it favours this order. The model fades them out between 7 and 14 Å, and each sum is of the faded ones, though the chief couplings are given whole. In the model, parallel spins lie 45 meV per spin above this order, with the structure held.", "Cooled in UppASD, the model ends in a spiral or canted state, 5.8 meV per spin below this order. That gain is 15.2% of the cooled state's energy. In that state the Co–Ru pairs at 4.07 Å that are parallel in this order have a mean cosine of +0.51, and the Co–Co pairs at 8.14 Å that are parallel in this order have a mean cosine of −0.49.", "In a classical Monte Carlo (UppASD) the cooled state orders at 249 K, against 343 K in mean field. Since that state isn't the collinear order that was calculated, neither of its temperatures is given as a value. Couplings from small turns may not hold so far from the calculated order, so they suggest only that turning some spins would lower it.", "The remaining notes are on the crystal's structure and ground state.", "The crystal's relaxation began in space group Fm-3m with 10 atoms in the primitive cell, and didn't keep that symmetry.", "The crystal lies 38 meV per atom above another structure of this formula, one from our own calculations in space group C2/m.", "Against the structure on which the magnetic orders were first compared, the lowest one's relaxation strains the crystal by up to 2.7% and shifts atoms by up to 0.06 Å.", "The crystal comes out as a metal with its U, which suits insulators: a U favours moments, and an order of charges or orbitals that would open a gap can be missed.", "The ground state leaves out spin–orbit coupling, which is strong on Ru, and can change or remove the moments, and with them the order and any gap."]}, "run_times": {"this_property": ["r²SCAN single point (20 atoms, 72 k-points, spin-polarised, light settings): 2.5 min on 4 vCPUs (Intel Xeon).", "r²SCAN single point with exchange couplings (20 atoms, 108 k-points, spin-polarised): 14 min on 16 vCPUs (Intel Xeon).", "UppASD, classical Heisenberg Monte Carlo temperature scan with the model's ground state (4 spins and 356 couplings per cell, supercells of some thousands of spins): 33 s on 16 vCPUs (AMD EPYC).", "Together these used 3.9 vCPU-hours."]}}